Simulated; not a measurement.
{"formula": "YMg2Au8", "space_group": "C2/m", "property": "Bader charges", "method": {"name": "r²SCAN, with Bader's analysis of the density", "program": "our DFT code", "known_error": "In our tests on over 100 crystals, our DFT code's and VASP's mean charges of an element differed by 0.01 e in the median, and by about 0.3 e at most, in perchlorates, where our DFT code's match a calculation with all the electrons."}, "notes": ["Sites are numbered by element in the order of the structure's list, and are given only where an element's atoms differ by 0.05 e or more.", "A Bader charge is not an oxidation state: in a salt it's usually smaller, and in an alloy it also counts how the atoms share the space.", "Our own script averages the atoms' charges, and gives any maximum of the density on a bond between two like atoms of a non-metal or metalloid to those atoms.", "Electrons between the atoms, as in an electride, count as an atom's unless the density has a maximum there.", "The values leave out spin–orbit coupling."], "values": {"mean_charges_e": {"Y": 1.84, "Mg": 1.64, "Au": -0.64}, "charges_of_unlike_sites_e": {"Au1": -0.72, "Au2": -0.6, "Au3": -0.74, "Au4": -0.5}, "mean_basin_volumes_Å3": {"Y": 13.4, "Mg": 5.6, "Au": 22.0}}, "structure": {"cell": {"a": 14.993, "b": 4.147, "c": 6.729, "beta": 106.31}, "sites": [["Y", "2a", 0, 0, 0], ["Mg", "4i", 0.277, 0, 0.3424], ["Au", "4i", 0.1056, 0, 0.4613], ["Au", "4i", 0.1819, 0, 0.9091], ["Au", "4i", 0.3561, 0, 0.7974], ["Au", "4i", 0.4565, 0, 0.2811]], "relaxed_in": "r²SCAN", "starting_structure": "a calculated one from the Alexandria database"}, "ground_state": {"method": "r²SCAN", "program": "our DFT code", "energy_above_hull_meV_per_atom": 29, "magnetic_order": "none"}, "run_times": {"this_property": ["Our DFT code, r²SCAN single point with Bader charges (11 atoms, 450 k-points): 17 s on 16 vCPUs (AMD EPYC)."]}}